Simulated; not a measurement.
{"formula": "CsNCl", "space_group": "P2_1/c", "property": "effective masses", "method": {"name": "r²SCAN+rVV10 without spin–orbit coupling or phonons, as the bare bands' conductivity masses, averaged over each edge's carriers at 300 K", "program": "The DFT code and BoltzTraP2 26.3.1"}, "notes": ["A carrier's mass is the harmonic mean over directions.", "The distance to the next band is the least at one k-point, among the states within 0.1 eV of the edge.", "Spin–orbit coupling splits a degenerate valence top, and can make the holes' density-of-states mass lighter.", "Values are capped at 50 mₑ. A heavier mass is only rough, and the interpolation's noise can make it far too light.", "Coordinates of k are in the reciprocal axes of the conventional cell.", "The remaining notes are on the crystal's structure and ground state.", "The gap in r²SCAN+rVV10 is typically 20 to 30% too narrow, by our tests."], "caution": "Some of these results are doubtful; see the notes after them.", "values": {"electron_mass_mₑ": 14, "electron_masses_by_direction_mₑ": {"along c": 6.1, "along b": 23, "normal to the bc plane": "over 50"}, "electron_density_of_states_mass_mₑ": 18, "effective_density_of_conduction_states_at_300_K_per_cm3": 2e+21, "conduction_bottom_at": "zone-boundary point k = (0, 0.5, 0.5)", "distance_to_the_next_conduction_band_eV": 0.0, "hole_mass_mₑ": 2.4, "hole_masses_by_direction_mₑ": {"along b": 1.6, "along c": 1.6, "normal to the bc plane": "over 50"}, "hole_density_of_states_mass_mₑ": 12, "effective_density_of_valence_states_at_300_K_per_cm3": 1.1e+21, "valence_top_at": "zone-boundary point k = (0, 0.5, 0)", "distance_to_the_next_valence_band_eV": 0.0}, "structure": {"cell": {"a": 10.106, "b": 4.825, "c": 9.683, "beta": 102.33}, "sites": [["Cs", "4e", 0.1787, 0.2496, 0.1654], ["N", "4e", 0.4798, 0.0431, 0.5435], ["Cl", "4e", 0.166, 0.7469, 0.4124]], "relaxed_in": "r²SCAN+rVV10", "starting_structure": "a calculated one from the Alexandria database"}, "ground_state": {"method": "r²SCAN+rVV10", "program": "dft", "energy_above_hull_meV_per_atom": 79, "magnetic_order": "none"}, "notes_on_the_results": {"notes": ["Electrons, whose edge lies at the zone-boundary point k = (0, 0.5, 0.5): 6.10 mₑ along c, 23.0 along b and 340 normal to the bc plane, with a harmonic mean of 14.3. Their density-of-states mass, with all bands and valleys, is 18.4 mₑ. Two bands meet at the edge, to within 5 meV.", "Holes, whose edge lies at the zone-boundary point k = (0, 0.5, 0): 1.60 mₑ along b, 1.61 along c and over 100 normal to the bc plane, with a harmonic mean of 2.39. Their density-of-states mass, with all bands and valleys, is 12.2 mₑ. Two bands meet at the edge, to within 5 meV."], "on_the_method": {"known_error": "We have no test on bands as narrow as its electrons', whose masses depend strongly on the functional, and whose real carriers often hop as small polarons, while in our tests the holes' masses of nine semiconductors were 13% off HSE06's."}}, "run_times": {"this_property": ["r²SCAN+rVV10 single point with band energies, 6 runs (12 atoms, 24 k-points): from 7 s (bands at 28 k-points) to 34 s (bands at 263 k-points) on 16 vCPUs (Intel Xeon), summing to 2.1 min.", "r²SCAN+rVV10 single point with band energies (12 atoms, 24 k-points, bands at 2 k-points): 19 s on 4 vCPUs (Intel Xeon).", "BoltzTraP2, band interpolation and Boltzmann transport (12 atoms, 16 bands, 567 irreducible k-points): 27 s on 4 vCPUs (AMD EPYC).", "Together these used 36 vCPU-minutes."]}}